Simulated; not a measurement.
{"formula": "HfSnAs2", "space_group": "P-6m2", "property": "Bader charges", "method": {"name": "r²SCAN, with Bader's analysis of the density", "program": "our DFT code", "known_error": "In our tests on over 100 crystals, our DFT code's and VASP's mean charges of an element differed by 0.01 e in the median, and by about 0.3 e at most, in perchlorates, where our DFT code's match a calculation with all the electrons."}, "notes": ["Sites are numbered by element in the order of the structure's list, and are given only where an element's atoms differ by 0.05 e or more.", "A Bader charge is not an oxidation state: in a salt it's usually smaller, and in an alloy it also counts how the atoms share the space.", "Our own script averages the atoms' charges, and gives any maximum of the density on a bond between two like atoms of a non-metal or metalloid to those atoms.", "Electrons between the atoms, as in an electride, count as an atom's unless the density has a maximum there.", "The values leave out spin–orbit coupling.", "The remaining notes are on the crystal's structure and ground state.", "r²SCAN puts grey tin, the reference for Sn, about 0.1 eV per atom too far below white tin, the metal (against the real difference in Mehl et al., arXiv:2010.07168). So a metal's formation energy can be about 0.1 eV too high for each Sn atom, as our fit to measured intermetallics also finds, with a wide scatter. That changes its energy above the hull only where elemental Sn is a competing phase."], "structure": {"cell": {"a": 3.877, "c": 14.197}, "sites": [["Hf", "2g", 0, 0, 0.3827], ["Sn", "2h", "1/3", "2/3", 0.1244], ["As", "1a", 0, 0, 0], ["As", "1d", "1/3", "2/3", 0.5], ["As", "2i", "2/3", "1/3", 0.2788]], "relaxed_in": "r²SCAN", "starting_structure": "a calculated one from the Open Quantum Materials Database"}, "values": {"mean_charges_e": {"Hf": 1.77, "Sn": 0.74, "As": -1.26}, "charges_of_unlike_sites_e": {"As1": -0.91, "As2": -1.57, "As3": -1.27}, "mean_basin_volumes_Å3": {"Hf": 14.6, "Sn": 23.2, "As": 27.3}}, "ground_state": {"method": "r²SCAN", "program": "our DFT code", "energy_above_hull_meV_per_atom": 88, "magnetic_order": "none"}, "run_times": {"this_property": ["Our DFT code, r²SCAN single point with Bader charges (8 atoms, 676 k-points): 49 s on 4 vCPUs (Intel Xeon)."]}}